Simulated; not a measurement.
{"formula": "Ga2Ti5N3", "space_group": "R-3m", "property": "Bader charges", "method": {"name": "r²SCAN, with Bader's analysis of the density", "program": "our DFT code", "known_error": "In our tests on over 100 crystals, our DFT code's and VASP's mean charges of an element differed by 0.01 e in the median, and by about 0.3 e at most, in perchlorates, where our DFT code's match a calculation with all the electrons."}, "notes": ["Sites are numbered by element in the order of the structure's list, and are given only where an element's atoms differ by 0.05 e or more.", "A Bader charge is not an oxidation state: in a salt it's usually smaller, and in an alloy it also counts how the atoms share the space.", "Our own script averages the atoms' charges, and gives any maximum of the density on a bond between two like atoms of a non-metal or metalloid to those atoms.", "Electrons between the atoms, as in an electride, count as an atom's unless the density has a maximum there."], "structure": {"cell": {"a": 2.998, "c": 47.041}, "sites": [["Ga", "6c", 0, 0, 0.0961], ["Ti", "3a", 0, 0, 0], ["Ti", "6c", 0, 0, 0.1912], ["Ti", "6c", 0, 0, 0.283], ["N", "3b", 0, 0, 0.5], ["N", "6c", 0, 0, 0.3598]], "relaxed_in": "r²SCAN", "starting_structure": "a calculated one, made by putting other elements into a structure from the Materials Project or the Crystallography Open Database and relaxing it with the learned potential PET-OMat"}, "values": {"mean_charges_e": {"Ga": -1.0, "Ti": 1.53, "N": -1.87}, "charges_of_unlike_sites_e": {"Ti1": 1.77, "Ti2": 1.46, "Ti3": 1.47, "N1": -1.91, "N2": -1.86}, "mean_basin_volumes_Å3": {"Ga": 20.8, "Ti": 9.3, "N": 11.3}}, "ground_state": {"method": "r²SCAN", "program": "our DFT code", "energy_above_hull_meV_per_atom": 13, "magnetic_order": "none"}, "run_times": {"this_property": ["Our DFT code, r²SCAN single point with Bader charges (10 atoms, 968 k-points): 22 s on 4 vCPUs (AMD EPYC)."]}}